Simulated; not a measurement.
{"formula": "ZrAuAl", "space_group": "Pnma", "property": "magnetic ordering temperature, exchange couplings and magnons", "method": {"name": "r²SCAN linear response, with a classical Monte Carlo", "program": "The DFT code and UppASD 6.0.2"}, "notes": ["The spins are turned slightly, with all the electrons free to relax, and the energy is mapped on E = −Σ J e·e over pairs of unit vectors, so a positive J favours parallel spins.", "The Curie–Weiss temperature is much rougher than an ordering temperature, and can have the wrong sign where couplings compete.", "A coupling's neighbours are the number of such pairs that an atom of its first site has, on average.", "The values leave out spin–orbit coupling."], "caution": "Some of these results are doubtful; see the notes after them.", "values": {"curie_temperature_K": 131, "mean_field_temperature_K": 179, "curie_weiss_temperature_K": 179, "model_keeps_the_order": true, "magnon_bandwidth_meV": 272, "spin_wave_stiffness_meV_Å2": 554, "exchange_stiffness_pJ_per_m": 2.1, "mean_spins_with_what_they_induce_μB": {"Zr": 0.52}, "chief_couplings": [{"pair": "Zr–Zr", "distance_Å": 3.44, "neighbours": 2, "J_meV": 9.8}, {"pair": "Zr–Zr", "distance_Å": 3.78, "neighbours": 2, "J_meV": 8.6}, {"pair": "Zr–Zr", "distance_Å": 5.01, "neighbours": 2, "J_meV": -0.8}, {"pair": "Zr–Zr", "distance_Å": 5.48, "neighbours": 4, "J_meV": 0.9}, {"pair": "Zr–Zr", "distance_Å": 5.52, "neighbours": 4, "J_meV": -0.32}, {"pair": "Zr–Zr", "distance_Å": 5.58, "neighbours": 4, "J_meV": 1.2}, {"pair": "Zr–Zr", "distance_Å": 7.7, "neighbours": 2, "J_meV": 0.7}]}, "structure": {"cell": {"a": 6.74, "b": 4.311, "c": 7.631}, "sites": [["Zr", "4c", 0.0057, 0.25, 0.2035], ["Au", "4c", 0.2894, 0.25, 0.9098], ["Al", "4c", 0.1905, 0.25, 0.5846]], "relaxed_in": "r²SCAN", "starting_structure": "a calculated one from the Alexandria database"}, "ground_state": {"method": "r²SCAN", "program": "dft", "energy_above_hull_meV_per_atom": 0, "magnetic_order": "ferromagnetic"}, "notes_on_the_results": {"notes": ["In this calculation it is a metal.", "All of one atom's couplings add up to: Zr +46.3 meV. The model fades them out between 12 and 24 Å, and each sum is of the faded ones, though the chief couplings are given whole.", "In the model this order is stable against every small turn, so no spiral, canting or other order lies lower.", "Moments this small change their size as they turn, which the model leaves out, so the temperatures may be wrong by a factor of two or more.", "The magnons are from linear spin-wave theory without anisotropy. The higher magnons would be broadened by the electrons' spin flips. The model holds these small moments at a fixed size, so its magnons may be far off.", "The response is on a k-mesh of 432 points, with a smearing of 0.1 eV.", "A metal's distant couplings converge slowly. In our test on 142 metals of up to 16 atoms, by the force theorem, a k-mesh 1.5 times as fine, with the couplings faded out by 36 Å, changed the mean-field temperature by a median 1%. It changed those stiffnesses and magnon speeds that we would give as values by a median 3%, and one in ten by over 14%, and it reversed the order's stability against small turns in 9 of the metals.", "The remaining notes are on the crystal's structure and ground state.", "DFT often gives a metal weak moments that the real one lacks, so this one's may not be real."]}, "run_times": {"this_property": ["r²SCAN single point (12 atoms, 72 k-points, spin-polarised, light settings): 13 s on 4 vCPUs (AMD EPYC).", "r²SCAN single point with exchange couplings (12 atoms, 432 k-points, spin-polarised): 9.0 min on 16 vCPUs (Intel Xeon).", "UppASD, classical Heisenberg Monte Carlo temperature scan with the model's ground state and spin waves (4 spins and 2,104 couplings per cell, supercells of some thousands of spins): 8.9 min on 2 vCPUs (AMD EPYC).", "Together these used 2.7 vCPU-hours."]}}